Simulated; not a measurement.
{"material": "amorphous Mg₀.₇Hf₀.₃O₁.₃ on monolayer WS₂", "family": "amorphous insulators on monolayer channels", "design": {"channel": "WS2", "host": "Mg", "guest": "Hf", "share": 0.3, "nitrogen": 0}, "what": "one periodic stack of amorphous Mg₀.₇Hf₀.₃O₁.₃ and monolayer WS₂, with two interfaces", "formula": "Hf17Mg39W12H8O77S24", "method": "A stack is periodic, with one perfect trigonal prismatic sheet of 12 formula units between the two faces of a film of the insulator. The film was melted and quenched alone by the learned potential PET-MAD, with every mass set to 25 u, and four hydrogens on each face, which extra anions balance (two H₂O in an oxide). Restraints kept it within 21 Å, the anions apart, and each hydrogen on an anion near its face. That potential, with D3's dispersion, laid the sheet on the film and set the stack's height. Then r²SCAN+rVV10 relaxed its atoms for up to about eight steps at Γ, and r²SCAN at one other k-point lined up the sheet and the film's middle by the potentials at their atoms. The insulator's edges are medians over 6 cells of the glass alone, which PET-MAD quenched and r²SCAN relaxed. They are from PBE0 with 1/ε∞ of exact exchange, in one snapshot of PET-MAD's zero-point and 300 K vibrations. The sheet is cut from the 2H crystal, as r²SCAN+rVV10 relaxes that. Its edges are the free sheet's in HSE06, each moved as spin–orbit coupling moves r²SCAN's. The code is our DFT code, but for the crystal, the spin–orbit shifts and the glass's ε∞, which are VASP's.", "check_against_measurements": {"summary": "This method failed its check, against 20 barriers for holes by photoemission on MoS₂ and WS₂ of one or more layers. A change of insulator was 1.31 eV off (root mean square), where 0.5 was allowed and predicting no change gives 1.28. The values were 1.0 eV off, and the worst, one each of TiO₂ and ZnO, 2.5 eV. Three changes of channel on silica were 0.95 eV off, against 0.57. Six conduction edges by internal photoemission were from 0.4 eV too low to 1.4 eV too high. These figures are from before hydrogen was tethered to the anions in the melt. The channel's gap, which the barrier for electrons subtracts, is unchecked, as are the density, the permittivity and the bonds.", "properties": {}}, "caveats": ["The barriers rest on the dipoles of the film's faces, which the potential and the assumed amount of hydrogen set, and the standard errors leave that out. The potential feels no long-range field, and nothing keeps a film unpolarised. So a stack's barriers are for the film's middle, between faces whose own can differ by 2 eV. An insulator that is grown on a sheet may meet it quite differently, and its screening of the sheet's gap isn't included.", "A stack has a gap if r²SCAN gives it over 0.3 eV at its one k-point. The others are averaged in, and the mean is unsound if they are the majority.", "By our own rule, a cell is partly crystallised if its cations' strongest Bragg peak is over half a perfect crystal's. Glassy ones have 0.15 to 0.4 of it, and some lie between.", "The hybrid's gaps of these glasses can miss those of real films by about 2 eV either way. Silica's is 9.9 eV against a measured 8.9 (Afanas'ev and Stesmans, 2000).", "The quick quench leaves defects in some films, such as molecules of water, or silicon with under four anions."], "this_stack": {"electron_barrier_ev": 2.35, "hole_barrier_ev": 1.556, "r2scan_gap_at_one_k_point_ev": 1.928}, "mean_of_all_stacks": {"electron_barrier_ev": 2.588, "hole_barrier_ev": 1.318, "percent_with_a_gap": 100.0}, "partly_crystallised": false, "strongest_bragg_peak_of_the_cations": 0.227, "closest_pair_across_without_hydrogen": {"atoms": "S–O", "angstrom": 2.66}, "hydrogens_on_no_anion": 0, "oxygens_with_two_or_more_hydrogens": 0, "quench_ps": 14.7, "structure_from_learned_potential": {"lattice_angstrom": [[10.97, 0.0, 0.0], [-5.485, 9.5, 0.0], [0.0, 0.0, 24.194]], "sites_fractional": [["W", 0.1255, 0.6404, 0.06], ["S", 0.7916, 0.3063, 0.9946], ["S", 0.7886, 0.3069, 0.1228], ["W", 0.2911, 0.9741, 0.0596], ["S", 0.9588, 0.6407, 0.9964], ["S", 0.9557, 0.6383, 0.1232], ["W", 0.1249, 0.1417, 0.0608], ["S", 0.7921, 0.8086, 0.9955], ["S", 0.7907, 0.8062, 0.125], ["W", 0.2907, 0.4738, 0.06], ["S", 0.9558, 0.1403, 0.9979], ["S", 0.9577, 0.1417, 0.1254], ["W", 0.4581, 0.8082, 0.059], ["S", 0.1241, 0.4734, 0.9953], ["S", 0.1247, 0.4752, 0.1247], ["W", 0.4575, 0.3075, 0.0598], ["S", 0.1231, 0.9752, 0.9955], ["S", 0.1249, 0.9738, 0.1247], ["W", 0.6247, 0.641, 0.0594], ["S", 0.2907, 0.3073, 0.9959], ["S", 0.2918, 0.3083, 0.1251], ["W", 0.7895, 0.973, 0.0609], ["S", 0.4574, 0.64, 0.9948], ["S", 0.4577, 0.6423, 0.1237], ["W", 0.6231, 0.1395, 0.0591], ["S", 0.2903, 0.8074, 0.9947], ["S", 0.2921, 0.8081, 0.1236], ["W", 0.7891, 0.4726, 0.0586], ["S", 0.4568, 0.1408, 0.9948], ["S", 0.4571, 0.1403, 0.124], ["W", 0.9573, 0.8077, 0.0604], ["S", 0.6233, 0.4744, 0.9945], ["S", 0.6256, 0.4743, 0.1235], ["W", 0.9579, 0.3084, 0.0604], ["S", 0.6257, 0.9741, 0.9947], ["S", 0.6225, 0.974, 0.1244], ["O", 0.0994, 0.1745, 0.8918], ["O", 0.0163, 0.5802, 0.7831], ["O", 0.4241, 0.3914, 0.7935], ["O", 0.9947, 0.4944, 0.4729], ["O", 0.6255, 0.4683, 0.6739], ["Hf", 0.7479, 0.132, 0.4206], ["O", 0.8576, 0.6249, 0.2832], ["O", 0.1549, 0.776, 0.3223], ["O", 0.0135, 0.0013, 0.5981], ["O", 0.7491, 0.4743, 0.465], ["Mg", 0.4293, 0.9734, 0.4395], ["Hf", 0.8748, 0.9799, 0.654], ["Hf", 0.4771, 0.1271, 0.3236], ["Mg", 0.9637, 0.2119, 0.7507], ["Mg", 0.7629, 0.8625, 0.7745], ["Mg", 0.7945, 0.0821, 0.5511], ["O", 0.0404, 0.0929, 0.7093], ["Hf", 0.8143, 0.384, 0.5215], ["O", 0.3273, 0.1195, 0.2746], ["Mg", 0.8317, 0.3898, 0.7661], ["O", 0.7815, 0.123, 0.3369], ["O", 0.2638, 0.4811, 0.8551], ["Mg", 0.0627, 0.6102, 0.4017], ["O", 0.9757, 0.6855, 0.6809], ["O", 0.168, 0.0781, 0.8142], ["O", 0.5008, 0.6728, 0.4671], ["Mg", 0.7889, 0.633, 0.7015], ["Hf", 0.1019, 0.3834, 0.4853], ["Mg", 0.6955, 0.8328, 0.4499], ["O", 0.5229, 0.5276, 0.2377], ["Mg", 0.6451, 0.402, 0.3961], ["Mg", 0.7554, 0.0967, 0.8293], ["Mg", 0.8282, 0.315, 0.3097], ["O", 0.1534, 0.5649, 0.654], ["O", 0.392, 0.099, 0.4874], ["O", 0.8297, 0.9735, 0.846], ["O", 0.6178, 0.2013, 0.4007], ["O", 0.6445, 0.3279, 0.3104], ["O", 0.233, 0.5434, 0.5386], ["Mg", 0.0921, 0.4628, 0.8148], ["Mg", 0.2224, 0.2773, 0.7], ["O", 0.5155, 0.9036, 0.6957], ["Mg", 0.3258, 0.769, 0.3378], ["Hf", 0.2924, 0.1871, 0.4457], ["O", 0.4643, 0.4883, 0.5722], ["O", 0.1854, 0.2516, 0.5003], ["Mg", 0.0341, 0.6814, 0.6045], ["O", 0.3064, 0.1189, 0.5834], ["O", 0.467, 0.3852, 0.4371], ["Mg", 0.4612, 0.8539, 0.7734], ["Hf", 0.143, 0.6953, 0.7173], ["O", 0.2356, 0.9042, 0.726], ["O", 0.7581, 0.7953, 0.6944], ["Mg", 0.2352, 0.2768, 0.8325], ["O", 0.2643, 0.7776, 0.4191], ["O", 0.6257, 0.2249, 0.7429], ["O", 0.2396, 0.4954, 0.4229], ["Mg", 0.8889, 0.8745, 0.5407], ["O", 0.8231, 0.1325, 0.6323], ["O", 0.0147, 0.7705, 0.5376], ["Mg", 0.526, 0.148, 0.5469], ["O", 0.1142, 0.7655, 0.2147], ["O", 0.9534, 0.2914, 0.5482], ["O", 0.3348, 0.0662, 0.3847], ["O", 0.5945, 0.9368, 0.4197], ["Hf", 0.3775, 0.547, 0.7725], ["Mg", 0.419, 0.8721, 0.6067], ["Mg", 0.1405, 0.8924, 0.3852], ["O", 0.2292, 0.8499, 0.6143], ["Mg", 0.1153, 0.3573, 0.3606], ["O", 0.3743, 0.231, 0.6883], ["Hf", 0.8446, 0.7672, 0.3372], ["O", 0.3939, 0.5287, 0.6913], ["O", 0.74, 0.5105, 0.7736], ["Mg", 0.5579, 0.746, 0.682], ["O", 0.2568, 0.631, 0.2592], ["Hf", 0.2238, 0.9361, 0.5355], ["Hf", 0.9875, 0.3688, 0.6295], ["O", 0.2845, 0.6691, 0.7688], ["O", 0.6225, 0.3505, 0.5564], ["O", 0.841, 0.9991, 0.4918], ["O", 0.7363, 0.8827, 0.5895], ["O", 0.5553, 0.7314, 0.7742], ["O", 0.1664, 0.3561, 0.765], ["O", 0.3778, 0.8785, 0.5236], ["O", 0.1575, 0.1801, 0.3877], ["O", 0.8426, 0.914, 0.392], ["O", 0.9202, 0.4028, 0.2392], ["Mg", 0.9093, 0.0398, 0.3172], ["O", 0.7006, 0.1694, 0.5067], ["O", 0.4778, 0.9537, 0.3099], ["Mg", 0.2259, 0.2033, 0.3113], ["Mg", 0.1049, 0.9701, 0.7471], ["Hf", 0.5452, 0.3548, 0.74], ["O", 0.7712, 0.0426, 0.7428], ["O", 0.1573, 0.3194, 0.6279], ["Mg", 0.3945, 0.5693, 0.2767], ["O", 0.8901, 0.3198, 0.7021], ["Hf", 0.0369, 0.6167, 0.2689], ["Mg", 0.3246, 0.0372, 0.6572], ["O", 0.5499, 0.9896, 0.8326], ["Mg", 0.3312, 0.6965, 0.479], ["Hf", 0.6658, 0.1091, 0.6885], ["O", 0.9312, 0.8376, 0.7874], ["O", 0.0124, 0.4713, 0.3406], ["Mg", 0.6224, 0.9012, 0.3313], ["Hf", 0.3194, 0.5253, 0.6087], ["Mg", 0.8877, 0.6753, 0.4734], ["Mg", 0.1678, 0.9226, 0.2643], ["O", 0.9016, 0.2908, 0.8154], ["Mg", 0.5, 0.3509, 0.6156], ["O", 0.0376, 0.9446, 0.3153], ["O", 0.9673, 0.7677, 0.884], ["O", 0.4653, 0.7263, 0.6083], ["Hf", 0.0005, 0.9663, 0.8604], ["Mg", 0.9033, 0.6584, 0.8143], ["Hf", 0.4434, 0.5463, 0.3949], ["O", 0.7355, 0.7003, 0.5059], ["O", 0.7527, 0.8533, 0.2922], ["O", 0.9057, 0.4771, 0.5938], ["O", 0.3255, 0.4146, 0.3304], ["Mg", 0.5914, 0.4807, 0.5061], ["O", 0.4634, 0.6996, 0.3426], ["Mg", 0.5885, 0.7083, 0.5517], ["O", 0.1225, 0.9852, 0.4685], ["Mg", 0.6522, 0.4978, 0.2825], ["O", 0.967, 0.2426, 0.4261], ["O", 0.9571, 0.7202, 0.3999], ["O", 0.5289, 0.0841, 0.6241], ["O", 0.6436, 0.5774, 0.361], ["Mg", 0.1664, 0.1804, 0.5754], ["Mg", 0.9937, 0.0642, 0.4387], ["O", 0.06, 0.2258, 0.2898], ["H", 0.0443, 0.267, 0.2574], ["H", 0.2823, 0.6955, 0.2284], ["H", 0.875, 0.374, 0.2036], ["H", 0.56, 0.572, 0.2028], ["H", 0.4956, 0.0089, 0.8581], ["H", 0.0556, 0.2055, 0.9183], ["H", 0.3042, 0.5278, 0.8896], ["H", 0.9751, 0.7349, 0.9203]]}, "structure_after_r2scan": {"lattice_angstrom": [[10.97, 0.0, 0.0], [-5.485, 9.5, 0.0], [0.0, 0.0, 24.194]], "sites_fractional": [["W", 0.0963, 0.6007, 0.0622], ["S", 0.7617, 0.2661, 0.9973], ["S", 0.76, 0.2657, 0.1263], ["W", 0.262, 0.9336, 0.0624], ["S", 0.9291, 0.6005, 0.998], ["S", 0.9289, 0.5999, 0.1269], ["W", 0.0957, 0.1016, 0.0631], ["S", 0.7621, 0.7674, 0.9981], ["S", 0.7618, 0.7661, 0.128], ["W", 0.2624, 0.4338, 0.0622], ["S", 0.9271, 0.0988, 0.9989], ["S", 0.9282, 0.1008, 0.1282], ["W", 0.4287, 0.7672, 0.0609], ["S", 0.0954, 0.4329, 0.9972], ["S", 0.0965, 0.4343, 0.1271], ["W", 0.4293, 0.2669, 0.0631], ["S", 0.0953, 0.9363, 0.998], ["S", 0.0961, 0.9343, 0.1276], ["W", 0.5957, 0.5999, 0.0626], ["S", 0.2635, 0.267, 0.9984], ["S", 0.2629, 0.2682, 0.1281], ["W", 0.7612, 0.9329, 0.0633], ["S", 0.4292, 0.5994, 0.997], ["S", 0.4285, 0.6015, 0.1265], ["W", 0.5943, 0.0988, 0.062], ["S", 0.2614, 0.7674, 0.9966], ["S", 0.2635, 0.7672, 0.1263], ["W", 0.7613, 0.4334, 0.0618], ["S", 0.4285, 0.1007, 0.9975], ["S", 0.4285, 0.099, 0.1276], ["W", 0.9289, 0.7676, 0.063], ["S", 0.5944, 0.4331, 0.9974], ["S", 0.5965, 0.434, 0.1277], ["W", 0.9287, 0.2672, 0.0626], ["S", 0.597, 0.934, 0.9969], ["S", 0.5932, 0.9321, 0.1273], ["O", 0.0954, 0.1844, 0.8924], ["O", 0.0231, 0.5931, 0.7821], ["O", 0.431, 0.4006, 0.7938], ["O", 0.0024, 0.5026, 0.4719], ["O", 0.6307, 0.4767, 0.6734], ["Hf", 0.7557, 0.1398, 0.4192], ["O", 0.8641, 0.631, 0.2831], ["O", 0.1617, 0.7817, 0.3208], ["O", 0.0237, 0.0118, 0.5972], ["O", 0.7574, 0.4844, 0.4643], ["Mg", 0.436, 0.9805, 0.4398], ["Hf", 0.8842, 0.9903, 0.6529], ["Hf", 0.484, 0.1343, 0.3215], ["Mg", 0.9718, 0.2238, 0.75], ["Mg", 0.7695, 0.8736, 0.7737], ["Mg", 0.8021, 0.0918, 0.5501], ["O", 0.0486, 0.1039, 0.7093], ["Hf", 0.8216, 0.3925, 0.5205], ["O", 0.3335, 0.1242, 0.2722], ["Mg", 0.8402, 0.4022, 0.7647], ["O", 0.7886, 0.1286, 0.3351], ["O", 0.2702, 0.4913, 0.8553], ["Mg", 0.0676, 0.6152, 0.4012], ["O", 0.9825, 0.6937, 0.6801], ["O", 0.1767, 0.088, 0.8173], ["O", 0.5071, 0.6799, 0.4658], ["Mg", 0.7951, 0.6419, 0.6998], ["Hf", 0.1092, 0.391, 0.4842], ["Mg", 0.7014, 0.8414, 0.449], ["O", 0.5634, 0.5864, 0.2382], ["Mg", 0.6522, 0.4118, 0.3961], ["Mg", 0.7597, 0.1076, 0.826], ["Mg", 0.8298, 0.32, 0.3096], ["O", 0.1609, 0.576, 0.6524], ["O", 0.3987, 0.1077, 0.4864], ["O", 0.8337, 0.9844, 0.846], ["O", 0.6331, 0.2165, 0.3971], ["O", 0.6469, 0.3336, 0.3052], ["O", 0.2401, 0.5518, 0.5373], ["Mg", 0.1023, 0.4778, 0.8128], ["Mg", 0.2307, 0.2898, 0.6994], ["O", 0.5234, 0.9139, 0.6952], ["Mg", 0.3335, 0.7778, 0.3379], ["Hf", 0.2995, 0.196, 0.4448], ["O", 0.4723, 0.4983, 0.5717], ["O", 0.1941, 0.261, 0.4996], ["Mg", 0.0434, 0.6887, 0.6037], ["O", 0.3179, 0.1311, 0.583], ["O", 0.474, 0.3937, 0.4362], ["Mg", 0.4646, 0.8624, 0.7727], ["Hf", 0.151, 0.7069, 0.7159], ["O", 0.2442, 0.9152, 0.7266], ["O", 0.7669, 0.8063, 0.694], ["Mg", 0.2396, 0.2874, 0.8328], ["O", 0.2697, 0.7871, 0.4185], ["O", 0.6338, 0.2358, 0.7425], ["O", 0.2455, 0.5024, 0.4208], ["Mg", 0.899, 0.8867, 0.5392], ["O", 0.8328, 0.1429, 0.6319], ["O", 0.024, 0.7795, 0.5371], ["Mg", 0.5334, 0.1583, 0.546], ["O", 0.1151, 0.768, 0.2129], ["O", 0.9607, 0.2999, 0.5472], ["O", 0.3445, 0.0762, 0.3833], ["O", 0.5998, 0.9457, 0.4186], ["Hf", 0.386, 0.5567, 0.7722], ["Mg", 0.4289, 0.8834, 0.6069], ["Mg", 0.1508, 0.8993, 0.3854], ["O", 0.2379, 0.8611, 0.6146], ["Mg", 0.1217, 0.3621, 0.3598], ["O", 0.38, 0.2392, 0.6889], ["Hf", 0.8529, 0.7747, 0.3371], ["O", 0.3999, 0.5371, 0.6912], ["O", 0.7463, 0.5219, 0.773], ["Mg", 0.565, 0.755, 0.6823], ["O", 0.2581, 0.6309, 0.2579], ["Hf", 0.2315, 0.9457, 0.5357], ["Hf", 0.9958, 0.3786, 0.6284], ["O", 0.2885, 0.6752, 0.7682], ["O", 0.6308, 0.3607, 0.5553], ["O", 0.8471, 0.0088, 0.4901], ["O", 0.7458, 0.8938, 0.5888], ["O", 0.5621, 0.7427, 0.7738], ["O", 0.1735, 0.366, 0.765], ["O", 0.3843, 0.8865, 0.5234], ["O", 0.1653, 0.1895, 0.3868], ["O", 0.8465, 0.9211, 0.39], ["O", 0.9218, 0.406, 0.2381], ["Mg", 0.9149, 0.0465, 0.3135], ["O", 0.7074, 0.1784, 0.5048], ["O", 0.4839, 0.9609, 0.3077], ["Mg", 0.2307, 0.2064, 0.3102], ["Mg", 0.1174, 0.9857, 0.7483], ["Hf", 0.552, 0.3646, 0.7397], ["O", 0.7787, 0.0537, 0.7428], ["O", 0.166, 0.3303, 0.6271], ["Mg", 0.4023, 0.5781, 0.2759], ["O", 0.8986, 0.3309, 0.7012], ["Hf", 0.0406, 0.6198, 0.2688], ["Mg", 0.3331, 0.0481, 0.6573], ["O", 0.5539, 0.0027, 0.8308], ["Mg", 0.3378, 0.7049, 0.4784], ["Hf", 0.6747, 0.1201, 0.6879], ["O", 0.9405, 0.8518, 0.7879], ["O", 0.0172, 0.4776, 0.3392], ["Mg", 0.6294, 0.909, 0.3299], ["Hf", 0.3274, 0.5359, 0.6075], ["Mg", 0.8962, 0.6844, 0.4731], ["Mg", 0.173, 0.9265, 0.2637], ["O", 0.9099, 0.3033, 0.8151], ["Mg", 0.5076, 0.3596, 0.6145], ["O", 0.0451, 0.9532, 0.3139], ["O", 0.9626, 0.7734, 0.8854], ["O", 0.4739, 0.7363, 0.6082], ["Hf", 0.0029, 0.9751, 0.86], ["Mg", 0.9092, 0.6694, 0.8136], ["Hf", 0.45, 0.554, 0.3939], ["O", 0.7443, 0.7112, 0.5053], ["O", 0.7588, 0.8587, 0.2889], ["O", 0.9126, 0.4852, 0.5929], ["O", 0.3373, 0.4208, 0.3277], ["Mg", 0.5989, 0.4908, 0.5054], ["O", 0.4698, 0.7078, 0.3418], ["Mg", 0.598, 0.7186, 0.5518], ["O", 0.1292, 0.9938, 0.4678], ["Mg", 0.6575, 0.5074, 0.2818], ["O", 0.9741, 0.2507, 0.4249], ["O", 0.9648, 0.7294, 0.399], ["O", 0.5399, 0.0965, 0.6236], ["O", 0.6523, 0.5864, 0.3607], ["Mg", 0.177, 0.1919, 0.5751], ["Mg", 0.9999, 0.0716, 0.4368], ["O", 0.0676, 0.2339, 0.288], ["H", 0.0525, 0.2799, 0.257], ["H", 0.2855, 0.6985, 0.2281], ["H", 0.8659, 0.3803, 0.205], ["H", 0.6362, 0.686, 0.2385], ["H", 0.5023, 0.0459, 0.8443], ["H", 0.0371, 0.2188, 0.9073], ["H", 0.3122, 0.5396, 0.8893], ["H", 0.9666, 0.7379, 0.9213]]}, "definitions": "The barrier for holes is the channel's valence edge less the insulator's, and that for electrons is the insulator's conduction edge less the channel's. By our own rule, the glass's valence edge passes over one filled level for every 20 anions, which in oxides usually puts it 0.2 to 0.7 eV under the highest, and with nitrogen can put it further. Its conduction edge passes over up to as many empty levels that are spread over fewer than ten atoms.", "run_times": ["r²SCAN and HSE06 on the channel in our DFT code, 2 runs (3 to 12 atoms): 22 to 28 s each on 16 vCPUs (AMD EPYC, Intel Xeon).", "melt, quench and vibrations of the glass with PET-MAD, 6 runs (115 atoms): 2,476 to 5,601 s each on 4 vCPUs (AMD EPYC).", "r²SCAN relaxation of the glass in our DFT code, 6 runs (115 atoms): 113 to 581 s each on 16 vCPUs (AMD EPYC, Intel Xeon).", "levels of the glass in our DFT code, once with HSE06 and twice with dielectric-dependent PBE0, 6 runs (115 atoms): 352 to 670 s each on 16 vCPUs (AMD EPYC, Intel Xeon).", "melt and quench of the film with PET-MAD, 16 runs (141 atoms): 2,370 to 2,700 s each on 4 vCPUs (AMD EPYC).", "relaxation of the sheet on the film with PET-MAD and D3, 16 runs (177 atoms): 477 to 722 s each on 4 vCPUs (AMD EPYC, Intel Xeon).", "r²SCAN+rVV10 relaxation of the stack in our DFT code, 16 runs (177 atoms): 84 to 195 s each on 16 vCPUs (AMD EPYC, Intel Xeon)."]}